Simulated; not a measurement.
{"formula": "K2Cu2PaTe4", "space_group": "C2/m", "property": "magnetic ground state among collinear orders", "method": {"name": "r²SCAN+rVV10", "program": "dft", "known_error": "On compounds of Ce, Yb and the actinides in our tests, it told rightly whether a magnet has a net moment or is an antiferromagnet in 29 of 41, and gave moments to 30 of 43 that have no magnetic order. Its competing phases and elements may have used any of our builds. Put on one zero, their energies agreed within 0.13 meV per atom in nine of ten, but about one magnetic run in fifty ended in another state."}, "notes": ["The moments are spins alone, and a site's is that within a sphere whose radius is about 0.4 of its atom's shortest bond.", "The values with spin–orbit coupling rest on a further run, with no atom moved and the spins started along c. All the others leave it out.", "Few compounds of Pa have been made, so a missing competing phase is likelier than usual.", "A partly filled 5f shell has several states in r²SCAN, and a calculation can end in one that is up to 0.1 eV per atom above the lowest, with another gap and another ranking of the magnetic orders.", "The moments on protactinium are the spins alone, without the orbital moment, which opposes the spin and is usually as large or larger. The real moments on protactinium, and their order, may be quite different, or they may vanish.", "With moments on an open 5f shell, the gap in r²SCAN+rVV10 was typically one to two thirds of HSE06's in our tests, both without spin–orbit coupling, which may narrow them.", "With spin–orbit coupling a gap in r²SCAN+rVV10 is usually too narrow, so it needn't be nearer the real one than the gap without."], "caution": "Some of these results are doubtful; see the notes after them.", "structure": {"cell": {"a": 15.817, "b": 4.349, "c": 8.34, "beta": 109.79}, "sites": [["K", "4i", 0.1363, 0, 0.5616], ["Cu", "4i", 0.318, 0, 0.0071], ["Pa", "2a", 0, 0, 0], ["Te", "4i", 0.204, 0, 0.1845], ["Te", "4i", 0.4779, 0, 0.2455]], "relaxed_in": "r²SCAN+rVV10", "starting_structure": "a calculated one from the Alexandria database"}, "values": {"magnetic_order": "antiferromagnetic", "kind_of_order_is_decided_in_this_method": true, "net_moment_μB_per_formula_unit": 0.0, "site_moments_μB": {"Pa": [1.07, -1.07]}, "with_spin_orbit": {"sizes_of_spin_moments_μB": {"Pa": 0.97}}, "without_it_on_the_same_k_points": {"sizes_of_spin_moments_μB": {"Pa": 1.07}}}, "ground_state": {"method": "r²SCAN+rVV10", "program": "dft", "energy_above_hull_meV_per_atom": 3}, "notes_on_the_results": {"notes": ["By their coarse meshes of k-points, the list's energies can be several meV off.", "Spins are opposed in all of the Pa–Pa pairs at 4.35 Å. The spins form alternating (1 1 −1) layers, 3.8 Å apart.", "This is the lowest state found from ten collinear starts. The list's distances and energies, per Pa, are from rougher runs with fewer k-points, on the structure relaxed from parallel spins. With the two compared states relaxed and with the full k-points, this state lies 3.8 meV per Pa below parallel spins. The order that is lowest in the list ends 0.3 meV per Pa above this one. The list leaves out further states, from +0.2 up. In the list, the state at 0 is a metal.", "In its magnetic order, a distortion shifts atoms by up to 0.02 Å, which is averaged out in the structure that is given.", "The ground state's band edges weren't searched for again with spin–orbit coupling, so its gap with that may be too wide."]}}